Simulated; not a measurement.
{"reaction": "BCl2(OiPr) → BCl(OiPr) + Cl", "what": "Loss of Cl from dichloro(isopropoxy)borane as a radical, in the gas", "ligands": {"OiPr": "isopropoxo"}, "about": "Each species is calculated as one uncharged molecule in vacuum, in its lowest form found, whatever its form in a real solid, liquid or vapour. Molecules are chosen to fill series, and some have never been made.", "series": ["Loss of Cl from MCl2(OiPr) as a radical, in the gas", "Loss of X from B(OiPr)X2 as a radical, in the gas", "Loss of Cl from BCl2Z as a radical, in the gas", "Loss of Cl from BClₙ(OiPr)₃₋ₙ as a radical, in the gas"], "method": {"program": "The DFT code, in Gaussian basis sets, with all electrons and scalar relativity (X2C).", "structures": "Shapes, conformers and spins were searched with the learned potential OrbMol-v2. The lowest few of each spin were then relaxed in PBE0-D3(BJ), which also gave the harmonic vibrations. That used x2c-TZVPPall on C and H, and the energies' basis on other atoms.", "energies": "Single points on those structures, each with a search for lower electronic states, in x2c-TZVPPall (quadruple zeta from K on) with added diffuse functions, and with no counterpoise correction. Open shells are unrestricted, and so is a singlet where that lowers it. Each species has the spin that is lowest in ωB97M-V, which is the main method. ωB97M(2) is a double hybrid.", "CCSD(T)": "On restricted Hartree–Fock orbitals, in x2c-TZVPPall, plus MP2's change on going to x2c-QZVPPall with added diffuse functions. Hf to Hg instead have cc-pwCVTZ-PP and cc-pwCVQZ-PP, with core potentials. The valence is correlated, with any shells just under it, and the rest is frozen. It isn't extrapolated to a complete basis.", "thermal_terms": "An ideal gas at 1 bar, of rigid rotors with PBE0-D3(BJ)'s unscaled harmonic vibrations. The entropy of modes under about 100 cm⁻¹ is damped by Grimme's formula. Only one conformer counts, so entropies and free energies of floppy molecules are rough. All the methods share these terms, and the spin–orbit shift.", "charges_and_bond_orders": "Intrinsic charges and spin populations come from the DFT code's own form of intrinsic atomic orbitals, and bond orders are Wiberg–Mayer indices in similar orbitals.", "spin_orbit_coupling": "Only degenerate radicals' first-order lowering is counted, from their PBE0 orbitals, or for a free atom from the DFT code's built-in PBE atom."}, "check_against_measurements": "This reaction counts as unchecked, as the check had too few cases like it. On 36 measured main-group bond enthalpies (nearly all to H, halogens or alkyls, and none of them to Ga or In), ωB97M-V is off by a mean of 10 kJ/mol (3.1%), and passes the marks that were set beforehand.", "check_of_the_search": "Of 139 random reactions that were searched again, with 2.5 times the effort and other random starts, 0 of 263 species and 2 of 32 saddles came out over 4 kJ/mol lower. The largest fall in a barrier was 41 kJ/mol (13%). The reaction enthalpies moved by a mean of 0.1 kJ/mol (0.04%). That leaves out 1 whose repeat hadn't ended.", "products_less_reactants": {"enthalpy_at_298_K_kJ_per_mol": {"ωB97M-V": 510.6, "PBE0-D3(BJ)": 494.2, "r²SCAN-D4": 488.5, "ωB97M(2)": 503.5, "CCSD(T)": 495.9}, "agreement": "The 5 values agree on its sign. They span 22 kJ/mol, or 4% of ωB97M-V's.", "its_parts_kJ_per_mol": {"ωB97M-V electronic energy": 519.2, "spin–orbit shift": -3.7, "PBE0-D3(BJ) zero-point energy": -8.8, "heating to 298 K": 3.8}, "PBE0-D3(BJ)_entropy_at_298_K_J_per_mol_K": 142, "ωB97M-V_Gibbs_energy_at_1_bar_kJ_per_mol": {"298 K": 468, "500 K": 439, "700 K": 410}, "D3(BJ)_dispersion's_part_of_PBE0's_value_kJ_per_mol": 7.0}, "the_broken_bond_in_PBE0-D3(BJ)": {"ligand": "Cl", "distances_Å": {"B–Cl": 1.765}, "bond_order": 1.12, "relaxed_force_constant_N_per_m": 320, "ligand's_intrinsic_charge_e": -0.12, "ligand's_Bader_charge_e": -0.71, "electronic_energy_to_part_the_unrelaxed_fragments_kJ_per_mol": 505, "their_relaxation_afterwards_kJ_per_mol": {"the rest": -3, "the ligand": 0}}, "ceilings_on_the_rate": {"method": "A rough ceiling, as no path was searched: the equilibrium constant, times the rate at which the two products would rejoin if every collision of hard spheres 5 Å across did so, and at most kT/h. A barrier to rejoining, a change of spin or the need to line up makes the real rate lower, perhaps by powers of ten. It's the forward rate alone, in the high-pressure limit, so a small molecule at a reactor's pressure can be far slower, and a surface far faster. The rates aren't checked against measurements, and an error of 10 kJ/mol changes one 8-fold at 300 °C. The methods share their entropies, whose error can be tenfold too, and isn't in the spread.", "200 °C": {"log10_of_the_rate_per_s": {"ωB97M-V": -39.0, "PBE0-D3(BJ)": -37.2, "r²SCAN-D4": -36.6, "ωB97M(2)": -38.3, "CCSD(T)": -37.4}, "spread_across_methods_in_powers_of_ten": 2.4, "in_ωB97M-V": {"set_by": "the products' parting", "ΔH_kJ_per_mol": 511, "log10_of_the_prefactor_of_exp(−ΔH/RT)_per_s": 17.4}}, "300 °C": {"log10_of_the_rate_per_s": {"ωB97M-V": -29.2, "PBE0-D3(BJ)": -27.7, "r²SCAN-D4": -27.2, "ωB97M(2)": -28.6, "CCSD(T)": -27.9}, "spread_across_methods_in_powers_of_ten": 2.0, "in_ωB97M-V": {"set_by": "the products' parting", "ΔH_kJ_per_mol": 511, "log10_of_the_prefactor_of_exp(−ΔH/RT)_per_s": 17.4}}, "400 °C": {"log10_of_the_rate_per_s": {"ωB97M-V": -22.3, "PBE0-D3(BJ)": -21.0, "r²SCAN-D4": -20.6, "ωB97M(2)": -21.8, "CCSD(T)": -21.2}, "spread_across_methods_in_powers_of_ten": 1.7, "in_ωB97M-V": {"set_by": "the products' parting", "ΔH_kJ_per_mol": 511, "log10_of_the_prefactor_of_exp(−ΔH/RT)_per_s": 17.4}}}, "species": [{"species": "BCl2(OiPr)", "name": "dichloro(isopropoxy)borane", "formula": "C3H7BCl2O", "spin": "singlet", "starts_relaxed": {"by the learned potential": 32, "by DFT, until clearly higher": 1}, "in_PBE0-D3(BJ)": {"bonds_to_the_centre": [{"ligand": "Cl", "count": 1, "distances_Å": {"B–Cl": 1.755}, "bond_order": 1.15, "relaxed_force_constant_N_per_m": 345, "ligand's_intrinsic_charge_e": -0.1}, {"ligand": "Cl", "count": 1, "distances_Å": {"B–Cl": 1.765}, "bond_order": 1.12, "relaxed_force_constant_N_per_m": 320, "ligand's_intrinsic_charge_e": -0.12}, {"ligand": "OiPr", "count": 1, "distances_Å": {"B–O": 1.329}, "bond_order": 1.22, "relaxed_force_constant_N_per_m": 697, "ligand's_intrinsic_charge_e": -0.12}], "angles_degrees": {"Cl–B–Cl": [118], "Cl–B–O": [118, 123]}, "centre's_charge_e": {"intrinsic": 0.34, "Bader": 2.18}, "dipole_moment_D": 2.76, "highest_filled_level_eV": -8.82, "orbital_gap_eV": 8.5, "zero_point_energy_kJ_per_mol": 278.4, "entropy_at_298_K_J_per_mol_K": 388, "strongest_harmonic_infrared_bands_[cm⁻¹,km/mol]": [[959, 102], [967, 280], [1364, 281], [1413, 107], [1429, 306]], "atoms_Å": "B 0.000 0.000 0.000; Cl 1.176 1.131 -0.645; Cl -0.218 -1.547 -0.822; C -0.974 -1.344 2.759; C -1.669 -0.466 1.744; C -2.677 0.471 2.364; O -0.686 0.351 1.083; H -0.450 -0.731 3.494; H -0.254 -2.005 2.275; H -1.706 -1.962 3.282; H -2.154 -1.090 0.989; H -2.195 1.113 3.103; H -3.139 1.103 1.605; H -3.462 -0.102 2.861"}}, {"species": "BCl(OiPr)", "name": "chloro(isopropoxo)boron", "formula": "C3H7BClO", "spin": "doublet", "⟨S²⟩_in_ωB97M-V": 0.752, "starts_relaxed": {"by the learned potential": 32, "by DFT, until clearly higher": 3}, "in_PBE0-D3(BJ)": {"bonds_to_the_centre": [{"ligand": "Cl", "count": 1, "distances_Å": {"B–Cl": 1.747}, "bond_order": 1.25, "relaxed_force_constant_N_per_m": 330, "ligand's_intrinsic_charge_e": -0.08}, {"ligand": "OiPr", "count": 1, "distances_Å": {"B–O": 1.321}, "bond_order": 1.31, "relaxed_force_constant_N_per_m": 719, "ligand's_intrinsic_charge_e": -0.12}], "angles_degrees": {"Cl–B–O": [123]}, "centre's_charge_e": {"intrinsic": 0.19, "Bader": 1.52}, "centre's_intrinsic_spin_population": 0.88, "dipole_moment_D": 2.88, "highest_filled_level_eV": -5.9, "orbital_gap_eV": 4.34, "zero_point_energy_kJ_per_mol": 269.6, "entropy_at_298_K_J_per_mol_K": 364, "strongest_harmonic_infrared_bands_[cm⁻¹,km/mol]": [[813, 96], [1141, 89], [1367, 138], [1411, 97], [1428, 465]], "atoms_Å": "B 0.000 0.000 0.000; Cl -0.034 -0.147 1.740; C -2.087 0.734 -2.607; C -0.695 1.011 -2.093; C -0.198 2.396 -2.431; O -0.723 0.890 -0.655; H -2.411 -0.269 -2.331; H -2.107 0.817 -3.695; H -2.795 1.454 -2.192; H 0.002 0.259 -2.476; H 0.804 2.557 -2.031; H -0.865 3.151 -2.012; H -0.163 2.526 -3.514"}}, {"species": "Cl", "name": "chlorine atom", "formula": "Cl", "smiles": "[Cl]", "spin": "doublet", "⟨S²⟩_in_ωB97M-V": 0.752}], "run_times": ["search over shapes, conformers and spins, with the learned potential OrbMol-v2, 2 runs (13 to 14 atoms): 38 to 78 s each on 4 vCPUs (AMD EPYC).", "PBE0-D3(BJ) relaxations and vibrations, in the DFT code (14 atoms): 79 s on 8 vCPUs (AMD EPYC).", "single points in four functionals, with PBE0's charges and bond orders, in the DFT code (14 atoms): 77 s on 8 vCPUs (AMD EPYC).", "PBE0-D3(BJ) relaxations and vibrations, in the DFT code, 2 runs (1 to 13 atoms): 5 to 183 s each on 4 vCPUs (AMD EPYC, Intel Xeon).", "single points in four functionals, with PBE0's charges and bond orders, in the DFT code, 2 runs (1 to 13 atoms): 7 to 58 s each on 4 vCPUs (AMD EPYC, Intel Xeon).", "CCSD(T) in a triple-zeta basis, and MP2 in a quadruple-zeta one, in the DFT code, 2 runs (13 to 14 atoms): 97 to 188 s each on 16 vCPUs (AMD EPYC).", "CCSD(T) in a triple-zeta basis, and MP2 in a quadruple-zeta one, in the DFT code (1 atoms): 4 s on 4 vCPUs (AMD EPYC).", "PBE0-D3(BJ) single points of the two unrelaxed fragments, in the DFT code (13 atoms): 10 s on 4 vCPUs (AMD EPYC)."]}